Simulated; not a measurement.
{"formula": "Ba2ScGaTe5", "space_group": "Cmc2_1", "property": "dielectric response", "method": {"name": "r²SCAN perturbation theory for the field, and r²SCAN+rVV10 finite displacements for the vibrations, at 0 K", "program": "dft", "known_error": "In our tests against measurements, in r²SCAN, electronic permittivities over 5, in transition metals' compounds, were typically 16% too high (12 crystals), and static ones under 20 in those compounds were 13% off (10, mostly measured at room temperature)."}, "notes": ["In our tests on crystals that have gaps under 1.5 eV and no Pb or Bi, the electronic permittivity was up to 40% off.", "The indices and the reflectance, at normal incidence, hold well below the gap and above the vibrations, and the polarisability is by Clausius and Mossotti's relation. A single permittivity is a mean over directions, and the single index and the reflectance follow from the mean electronic permittivity. The principal indices are listed lowest first, and the birefringence is their spread.", "Tensors have x along a and y in the plane of a and b, and a Born tensor is that of the atom at its site's listed position, with a row for each direction of the field. An element's sites are numbered in the structure's order.", "The listed frequencies are harmonic, at Γ and transverse, with each degenerate set given once. Stability away from Γ wasn't calculated.", "The static permittivity is for a cell that keeps its shape, so it leaves out any part from a piezoelectric strain.", "The values leave out spin–orbit coupling.", "The remaining notes are on the crystal's structure and ground state.", "Without spin–orbit coupling, a narrow gap in r²SCAN+rVV10 of a compound of Sb, Te, Hg or Tl can be too wide as well as too narrow.", "With spin–orbit coupling a gap in r²SCAN+rVV10 is usually too narrow, so it needn't be nearer the real one than the gap without."], "caution": "Some of these results are doubtful; see the notes after them.", "structure": {"cell": {"a": 4.399, "b": 19.975, "c": 14.022}, "sites": [["Ba", "4a", 0, 0.1223, 0], ["Ba", "4a", 0, 0.13, 0.3682], ["Sc", "4a", 0, 0.2064, 0.6649], ["Ga", "4a", 0, 0.4392, 0.259], ["Te", "4a", 0, 0.0497, 0.6491], ["Te", "4a", 0, 0.2957, 0.029], ["Te", "4a", 0, 0.3101, 0.3124], ["Te", "4a", 0, 0.348, 0.6824], ["Te", "4a", 0, 0.5016, 0.4194]], "relaxed_in": "r²SCAN+rVV10", "starting_structure": "a calculated one from the Alexandria database"}, "values": {"static_permittivity": 15.1, "electronic_permittivity": 8.01, "ionic_permittivity": 7.12, "refractive_index": 2.83, "principal_refractive_indices": [2.726, 2.8, 2.958], "birefringence": 0.233, "reflectance_below_the_gap": 0.228, "electronic_polarisability_Å3_per_formula_unit": 51.5, "static_permittivity_tensor": [[16.3, 0, 0], [0, 13.8, 0], [0, 0, 15.3]], "electronic_permittivity_tensor": [[8.75, 0, 0], [0, 7.43, 0], [0, 0, 7.84]], "born_charges_e": [{"site": "Ba1", "mean": 2.68, "tensor": [[2.45, 0, 0], [0, 2.59, 0.65], [0, 0.46, 3.01]]}, {"site": "Ba2", "mean": 2.9, "tensor": [[2.68, 0, 0], [0, 2.93, -0.68], [0, 0.04, 3.08]]}, {"site": "Sc", "mean": 3.5, "tensor": [[4.78, 0, 0], [0, 3.32, -0.28], [0, -0.32, 2.41]]}, {"site": "Ga", "mean": 2.44, "tensor": [[2.86, 0, 0], [0, 2.27, 0.39], [0, 0.49, 2.18]]}, {"site": "Te1", "mean": -1.97, "tensor": [[-2.79, 0, 0], [0, -1.79, 0.08], [0, 0.12, -1.33]]}, {"site": "Te2", "mean": -2.62, "tensor": [[-3.58, 0, 0], [0, -1.59, -0.02], [0, -0.02, -2.68]]}, {"site": "Te3", "mean": -2.37, "tensor": [[-2.55, 0, 0], [0, -2.42, 0.09], [0, -0.08, -2.12]]}, {"site": "Te4", "mean": -2.46, "tensor": [[-2.08, 0, 0], [0, -2.83, -0.01], [0, -0.06, -2.46]]}, {"site": "Te5", "mean": -2.11, "tensor": [[-1.76, 0, 0], [0, -2.49, -0.15], [0, -0.27, -2.08]]}], "infrared_active_frequencies_cm-1": [24, 35, 36, 45, 48, 51, 57, 59, 61, 61, 68, 71, 76, 77, 83, 85, 87, 89, 92, 94, 95, 100, 102, 110, 116, 117, 121, 122, 125, 129, 132, 134, 155, 165, 166, 171, 196, 197, 215, 226, 232, 239], "permittivity_that_each_adds": [0.64, 0.0, 0.04, 0.35, 0.4, 0.04, 0.28, 0.06, 0.1, 0.18, 0.0, 0.04, 0.0, 0.03, 0.18, 0.02, 0.0, 0.01, 0.01, 0.1, 0.06, 0.0, 0.04, 0.42, 0.13, 0.45, 0.49, 0.1, 0.0, 0.01, 0.0, 0.08, 1.73, 0.18, 0.16, 0.03, 0.45, 0.04, 0.14, 0.01, 0.11, 0.0], "other_optical_frequencies_cm-1": [43, 50, 55, 63, 85, 101, 108, 156, 164], "highest_polar_longitudinal_frequency_cm-1": 240}, "ground_state": {"method": "r²SCAN+rVV10", "program": "dft", "energy_above_hull_meV_per_atom": 6, "magnetic_order": "none"}, "notes_on_the_results": {"notes": ["The least direct gap is only 0.82 eV in r²SCAN+rVV10, whose gaps are usually too narrow, so the electronic permittivity and the figures that grow with it may be too large. In our tests r²SCAN's ε∞ was 7% above measurement in GaAs, but 29% in Cu₂O, whose band edge has d states.", "Of the 7.12 that the ions add to the mean permittivity, 1.73 comes from the vibration at 155 cm⁻¹ (kinetic energy 77% Sc and 21% Te) and 0.64 from that at 24 cm⁻¹ (63% Te and 28% Ba). The polar vibrations' mean frequency, weighted by what each adds and taken over inverse squares, is 60 cm⁻¹.", "The lowest optical vibration's kinetic energy is 63% Te and 28% Ba, and the highest one's 66% Ga, 23% Te and 10% Sc."]}, "run_times": {"this_property": ["r²SCAN+rVV10 finite-difference Γ-point phonons with their ground state (18 atoms, 81 k-points): 13 min on 16 vCPUs (Intel Xeon).", "r²SCAN DFPT permittivity and Born charges with their ground state (18 atoms, 81 k-points, 300-point k-mesh for the density and further k-points of its own for the field's response): 11 min on 16 vCPUs (Intel Xeon).", "Together these used 6.4 vCPU-hours."]}}